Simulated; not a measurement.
{"formula": "Ba2LaAg5S6", "space_group": "C2/m", "property": "point defect", "of": {"defect": "F on S's site", "site": ["S", "4i", 0.414, 0, 0.2574]}, "method": {"name": "HSE06 supercell at one k-point, with the atoms held where r²SCAN left them after a search in PBEsol, and corrected for its size", "program": "VASP 6.6.1, with our DFT code for the band gap and the permittivities, and pydefect 0.10.1 for the correction"}, "notes": ["Only the nearest neighbours are listed, so longer bonds may be left out.", "The remaining notes are on the crystal's structure and ground state.", "r²SCAN puts Cu's and Ag's filled d levels too high, so such a compound's gap is typically 0.6 to 1.1 eV too narrow, and can close."], "caution": "Some of these results are doubtful; see the notes after them.", "values": {"host_band_gap_eV": 2.25, "stable_charges": [1, -1], "transition_levels": [{"charges": "+1/-1", "above_valence_band_eV": 1.65, "below_conduction_band_eV": 0.61}]}, "structure": {"cell": {"a": 14.033, "b": 4.266, "c": 11.261, "beta": 94.75}, "sites": [["Ag", "2a", 0, 0, 0], ["Ag", "4i", 0.0195, 0, 0.2533], ["Ag", "4i", 0.3563, 0, 0.0358], ["Ba", "4i", 0.251, 0, 0.709], ["La", "2d", 0, 0.5, 0.5], ["S", "4i", 0.1322, 0, 0.4477], ["S", "4i", 0.1581, 0, 0.0996], ["S", "4i", 0.414, 0, 0.2574]], "relaxed_in": "r²SCAN", "starting_structure": "a measured one from the Crystallography Open Database"}, "ground_state": {"method": "r²SCAN", "program": "our DFT code", "energy_above_hull_meV_per_atom": 0, "magnetic_order": "none"}, "notes_on_the_results": {"notes": ["Charges from +1 to −1 were calculated, in a supercell of 56 atoms whose images lie 9.5 Å apart. There, at one mean-value k-point, away from Γ, VASP relaxed 16 defect structures with PBEsol, and then, with r²SCAN, the best at each charge that the defect held. A relaxation stops, often at its first step in the second functional, once it is predicted to gain under 4 meV more in the first or 8 meV in the second, and that gain is counted. One that runs out of steps may have up to 50 meV left. The size correction (after Kumagai and Oba) uses a static permittivity of 13.2 to 14.9 by axis. Of three sites it is on the one that is lowest at a charge of +1, by 0.24 and 0.83 eV in PBEsol. Its other charges were started only there, and on another site its levels may differ.", "VASP then ran HSE06 on three of the defect's structures and on the perfect cell, with the atoms held. Those are the states that were stable in r²SCAN or might become so, and the hybrid hasn't tested any other charge. The valence-band top is the perfect cell's highest level, moved by r²SCAN's step from its k-point to the true top, and the gap of 2.3 eV is HSE06's by our DFT code.", "As the Fermi level rises through the gap, the defect's charge goes from +1 to −1. (+1/−1) lies 1.65 eV above the valence-band top and 0.61 eV below the conduction-band bottom. It takes more than one electron at once (negative U), and there the charge 0 lies 0.54 eV higher.", "Counting from the valence-band top, the study from r²SCAN's energies, in the same gap, has (+1/−1) at 1.46 eV.", "At a charge of +1, it has 1 La at 2.40 Å and 2 Ba at 2.69 to 2.76 Å, where S had 3 Ag at 2.56 to 2.60 Å, 1 La at 2.89 Å and 2 Ba at 3.19 Å (of which 3 Ag are now 3.57 to 3.69 Å away), and lies 0.9 Å off the site, and 3 Ag atoms have moved 0.5 to 0.7 Å away from the defect's site. At a charge of −1, it has 1 La at 2.37 Å and 2 Ba at 2.59 Å, where S had 3 Ag at 2.56 to 2.60 Å, 1 La at 2.89 Å and 2 Ba at 3.19 Å (of which 3 Ag are now 3.19 to 3.47 Å away), and lies 1.6 Å off the site, and 3 Ag atoms have moved 0.6 to 0.8 Å off their sites.", "Much of the conduction-band bottom lies on La, whose 4f levels r²SCAN misplaces, so the defect's levels are less sure than usual."], "on_the_method": {"known_error": "Twenty donors' levels were 0.13 eV from measured ones on average, but the eight deeper than 0.1 eV were 0.3 off and the worst 1.2."}}, "run_times": {"this_property": ["Our DFT code, r²SCAN single point (14 atoms, 36 k-points): 9 s on 4 vCPUs (AMD EPYC 9R45).", "Our DFT code, HSE06 single point with band energies (14 atoms, 36 k-points, bands at 2 k-points): 2.4 min on 16 vCPUs (AMD EPYC).", "Our DFT code, r²SCAN single point with band energies (14 atoms, 60 k-points, bands at 4 k-points): 10 s on 4 vCPUs (AMD EPYC).", "Our DFT code, r²SCAN DFPT Γ-point phonons, permittivity and Born charges with their ground state (14 atoms, 60 k-points, further k-points of its own for the field's response): 69 s on 16 vCPUs (AMD EPYC).", "pydefect, finite-size charge corrections, 17 runs: 2 to 3 s each on 4 vCPUs, summing to 35 s.", "Its runs, timed or not, include those on the perfect crystal, and the semilocal search for the defect's structures."]}}